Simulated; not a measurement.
{"formula": "Ga7S10", "space_group": "R32", "property": "Pockels effect", "method": {"name": "r²SCAN perturbation theory for χ⁽²⁾, the Raman tensors, the Born charges and the vibrations at Γ, in a clamped cell at 0 K and at low optical frequency", "program": "The DFT code, with our own scripts for combining those by Veithen, Gonze and Ghosez's formula", "known_error": "In our tests on ten bulk crystals with gaps over 1.5 eV in r²SCAN, a main entry was typically 16% from the measured one and 0.6 to 1.3 times it, but three or four times off against films of AlN and GaN, and other entries were rougher."}, "notes": ["r is in Voigt's notation, with x along a and z along c. Symmetry gives the entries that aren't listed, and all change sign in the inverted crystal.", "Each largest value is over all polarisations of the light and directions of the field. The field's sense, which isn't given, is the one that makes r positive, and its parts' signs follow that.", "A field E changes the refractive index n by −n³rE/2.", "The remaining notes are on the crystal's structure and ground state.", "The gap in r²SCAN is typically 20 to 30% too narrow, by our tests."], "values": {"largest_r_pm_per_V": 0.65, "largest_n3r_pm_per_V": 7.71, "largest_n3r_over_the_permittivity_along_the_field_pm_per_V": 0.99, "of_the_largest_r": {"light_polarised": "at θ = 61° from z and φ = 30° from x", "field": "along b", "electrons_part_pm_per_V": 0.4, "ions_part_pm_per_V": 0.25, "clamped_permittivity_along_the_field": 7.76, "vibrations_that_give_most": [{"frequency_cm-1": 135, "part_pm_per_V": 0.2, "kinetic_energy": "69% on Ga and 31% on S"}, {"frequency_cm-1": 277, "part_pm_per_V": -0.14, "kinetic_energy": "81% on S and 19% on Ga"}]}, "r_pm_per_V": {"r11": 0.45, "r41": 0.36}, "electrons_parts_pm_per_V": {"r11": 0.53, "r41": 0.0}, "ions_parts_pm_per_V": {"r11": -0.07, "r41": 0.36}, "refractive_indices_for_light_polarised": {"across c": 2.253, "along c": 2.353}}, "structure": {"cell": {"a": 12.852, "c": 16.15}, "sites": [["Ga", "6c", 0, 0, 0.0759], ["Ga", "18f", 0.0073, 0.4177, 0.7498], ["Ga", "18f", 0.0781, 0.1937, 0.2732], ["S", "6c", 0, 0, 0.3257], ["S", "9d", 0.5796, 0, 0], ["S", "9e", 0.1835, 0, 0.5], ["S", "18f", 0.0322, 0.4632, 0.3889], ["S", "18f", 0.0638, 0.8754, 0.1338]], "relaxed_in": "r²SCAN", "starting_structure": "a guess, made by putting other elements into another crystal's structure, and relaxing or resizing it with learned potentials"}, "ground_state": {"method": "r²SCAN", "program": "dft", "energy_above_hull_meV_per_atom": 5, "magnetic_order": "none"}, "notes_on_the_results": {"notes": ["The electrons' response keeps r²SCAN's own gap, which is about 2.7 eV on its k-mesh, though a mesh can miss the band edges. The cell is clamped, as above its acoustic resonances, so the part that a piezoelectric strain adds is left out.", "The product n³r is largest for about the same light and field as r.", "The ratio of n³r to the clamped permittivity along the field is largest for about the same light and field as r."]}, "run_times": {"this_property": ["r²SCAN DFPT Raman tensors and χ⁽²⁾ with their ground state (34 atoms, 3×3×3 k-mesh, 4×4×4 k-mesh for the density and further k-points of its own for the field's response): 14 min on 16 vCPUs (AMD EPYC).", "r²SCAN DFPT Γ-point phonons, permittivity and Born charges with their ground state (34 atoms, 3×3×3 k-mesh, further k-points of its own for the field's response): 5.0 min on 16 vCPUs (AMD EPYC).", "Together these used 5.0 vCPU-hours."]}}